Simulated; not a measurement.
{"formula": "CsRbYb2P2", "space_group": "P4mm", "property": "band gap", "method": {"name": "HSE06, without phonons or spin–orbit coupling, but for the values that name the coupling", "program": "dft", "known_error": "In our tests on two compounds of divalent ytterbium, HSE06's gap without spin–orbit coupling was 0.3 and 0.85 eV narrower than the measured one."}, "notes": ["The change that spin–orbit coupling makes to the gap is from HSE06 made self-consistent with it.", "HSE06 puts ytterbium's filled 4f levels too high, so a gap that starts from them is too narrow, and far too narrow with the coupling.", "The remaining notes are on the crystal's structure and ground state.", "r²SCAN binds trivalent Yb too weakly, by about 0.6 eV for each Yb atom beyond its usual error, and divalent YbCl₂ by 0.4, in our tests against measurement.", "r²SCAN puts ytterbium's filled 4f states too high, so the real gap may be much wider than r²SCAN's."], "values": {"band_gap_eV": 1.51, "gap_type": "indirect", "valence_top_at": "M", "conduction_bottom_at": "Γ", "least_direct_gap_eV": 1.64, "least_direct_gap_at": "Γ", "band_gap_with_spin_orbit_eV": 1.08, "least_direct_gap_with_spin_orbit_eV": 1.12}, "structure": {"cell": {"a": 4.954, "c": 7.945}, "sites": [["Cs", "1a", 0, 0, 0], ["Rb", "1b", 0.5, 0.5, 0.2464], ["Yb", "2c", 0.5, 0, 0.6214], ["P", "1a", 0, 0, 0.4483], ["P", "1b", 0.5, 0.5, 0.7971]], "relaxed_in": "r²SCAN+rVV10", "starting_structure": "a calculated one from the Open Quantum Materials Database"}, "ground_state": {"method": "r²SCAN+rVV10", "program": "dft", "energy_above_hull_meV_per_atom": 48, "band_gap_eV": 0.11, "band_gap_with_spin_orbit_eV": 0.0, "magnetic_order": "none"}, "notes_on_the_results": {"notes": ["The remaining notes are on the crystal's structure and ground state.", "Spin–orbit coupling takes the ground state's density of states at the Fermi level from 0.00 to 10.44 per eV per atom."]}, "run_times": {"this_property": ["HSE06 single point with band energies (6 atoms, 72 k-points, bands at 4 k-points): 41 s on 16 vCPUs (AMD EPYC).", "HSE06+SOC single point (6 atoms, 72 k-points): 5.0 min on 16 vCPUs (Intel Xeon).", "Together these used 91 vCPU-minutes."]}}